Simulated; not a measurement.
{"formula": "CdSiP2", "space_group": "I-42d", "property": "point defect", "of": {"defect": "Si vacancy"}, "method": {"name": "HSE06 supercell at one k-point, with the atoms relaxed from where r²SCAN left them after a search in PBEsol, and corrected for its size, with r²SCAN's changes of energy in a larger supercell of 96 atoms", "program": "VASP 6.6.1, with our DFT code for the band gap and the permittivities, and pydefect 0.10.1 for the correction", "known_error": "This sort of defect wasn't checked systematically, but donors' levels deeper than 0.1 eV were 0.3 eV from measured ones on average, and anion vacancies' 0.5 eV; those tests had no larger supercell and no relaxation in the hybrid."}, "notes": ["Charges from +4 to −4 were calculated, in a supercell of 48 atoms whose images lie 10.4 Å apart. There, at one mean-value k-point, away from Γ, VASP relaxed 54 defect structures with PBEsol, and then, with r²SCAN, the best at each charge that the defect held. A relaxation stops, often at its first step in the second functional, once it is predicted to gain under 4 meV more in the first or 8 meV in the second, and that gain is counted. One that runs out of steps may have up to 50 meV left. The size correction (after Kumagai and Oba) uses a static permittivity of 11.8 to 12.3 by axis.", "The remaining notes are on the crystal's structure and ground state.", "The gap in r²SCAN is typically 20 to 30% too narrow, by our tests."], "caution": "Some of these results are doubtful; see the notes after them.", "structure": {"cell": {"a": 5.694, "c": 10.482}, "sites": [["Cd", "4a", 0, 0, 0], ["Si", "4b", 0, 0, 0.5], ["P", "8d", 0.2962, 0.25, 0.125]], "relaxed_in": "r²SCAN", "starting_structure": "a calculated one from the Open Quantum Materials Database"}, "values": {"host_band_gap_eV": 2.01, "stable_charges": null, "transition_levels": [{"charges": "+2/0", "above_valence_band_eV": 0.67, "below_conduction_band_eV": 1.34}, {"charges": "0/-4", "above_valence_band_eV": null, "below_conduction_band_eV": null}]}, "ground_state": {"method": "r²SCAN", "program": "our DFT code", "energy_above_hull_meV_per_atom": 0, "magnetic_order": "none"}, "notes_on_the_results": {"notes": ["VASP then relaxed the perfect cell and ten of the defect's structures in HSE06, on the same lattice. The perfect cell's atoms moved by up to 0.01 Å, which gained 0.00 eV, and the defect's structures were given the same moves beforehand. The valence-band top is the perfect cell's highest level, moved by r²SCAN's step from its k-point to the true top, and the gap of 2.0 eV is HSE06's by our DFT code.", "The study in r²SCAN has these doubts. The closed shell at a charge of −2 came out unstable beside a stable open one, from whose structure it wasn't started. So a lower form or spin of it may have been missed, and its energy and levels aren't settled. The hybrid started only from its structures, so a level beside a charge of −2 isn't settled here either.", "A hybrid can put a charge's structures and spins in another order than r²SCAN does, and tends to favour bonds between anions. So any other one that r²SCAN had relaxed was to be repeated too, if by r²SCAN's differences of energy it would come within 0.5 eV of being stable in HSE06, or within 0.8 eV where it has more such bonds than r²SCAN's choice. That added three relaxations, at a charge of −2, but none of them changes the stable states. These states were compared only in the first supercell.", "With r²SCAN, VASP also relaxed the states that are stable or nearly so in a larger supercell, of 96 atoms whose images lie 13.2 Å apart, and corrected them likewise. That changed their energies by +0.08 eV at +2, +0.07 eV at +1, +0.02 eV at 0, +0.07 eV at −1, +0.03 eV at −2, +0.06 eV at −3 and +0.04 eV at −4. HSE06 wasn't run in that cell, and its energies at those charges are given the same changes.", "As the Fermi level rises through the gap, the defect's charge seems to go from +2 to 0, then −4. (+2/0) lies 0.67 eV above the valence-band top and 1.34 eV below the conduction-band bottom. It takes more than one electron at once, but there the charge +1 lies 0.01 eV higher, so near that a negative U isn't shown. (0/−4) isn't settled, and came out 1.86 eV above the valence-band top and 0.15 eV below the conduction-band bottom. It takes more than one electron at once (negative U), and there the charge −1 lies 0.08 eV higher, −2 lies 0.16 eV higher and −3 lies 0.07 eV higher.", "Counting from the valence-band top, the study from r²SCAN's energies, in the same gap, has (+2/0) at 0.64 eV; (0/−3) at 1.80 eV; (−3/−4) at 1.81 eV. Not all of that study's levels are settled.", "At a charge of −4, its 4 nearest P (at first 2.25 Å away) move about 0.15 Å inwards. At a charge of 0, one P atom nearby moves 2.2 Å, into the empty site, and then has 3 P at 2.21 to 2.25 Å. At a charge of +2, one P atom nearby moves 2.1 Å, into the empty site, and then has 3 P at 2.21 to 2.24 Å.", "At a charge of −2 it can rearrange, but the best such structure that was found misses being stable by 0.16 eV where it comes nearest: its 4 nearest P (at first 2.25 Å away) move by 0.1 to 0.7 Å inwards, and two P have formed a bond of 2.28 Å.", "The defect's own relaxation in HSE06 gained 0.02 eV at +4, 0.03 eV at +3, 0.02 eV at +2, 0.01 eV at +1, 0.02 eV at 0, 0.02 eV at −1, 0.02 eV at −2, 0.02 eV at −3 and 0.02 eV at −4.", "The following capture's numbers are only for information, and aren't settled, since one of its two states isn't counted as stable. At a charge of +2 the defect can capture an electron from the conduction-band bottom, which frees 1.32 eV. The atoms then move, by 3.5 amu^½ Å in mass-weighted distance, and give 0.52 eV to phonons, so the emission peaks at 0.81 eV. Of that relaxation, 0.03 eV is the correction for the cell's size, mostly for the ions' polarisation beyond it. The motion and its forces are only those within the cell. By the forces that set off that motion, the phonons' mean energy is 21 meV, and so the Huang–Rhys factor is 25. That makes the band 0.24 eV wide at half its height in the cold, and 0.39 eV at 300 K. The two states' parabolas cross 0.32 eV up, which is the classical barrier to capture without light. Any error in HSE06's gap passes into these energies. This capture is at the level (+2/+1), 0.69 eV above the valence-band top and 1.32 eV below the conduction-band bottom. That isn't among the levels above, since the state at a charge of +1 misses being stable by 0.01 eV where it comes nearest. In that state, with one unpaired electron and 47% of the atoms' spin on one Si, one P atom nearby moves 2.2 Å, into the empty site, and then has 3 P at 2.21 to 2.24 Å.", "At a charge of −2 or above, the vacancy's holes can bond the anions around it in many ways. So further starting structures brought those anions together, or moved one towards the empty site. The most promising new structures, if any, were also relaxed in r²SCAN, and count where it finds them clearly lower. A still lower one isn't ruled out. That near the conduction-band bottom, and at so high a charge, (0/−4) may not lie in the gap at all, given the error of the correction for the cell's size.", "At a charge of 0 and +2 it has in effect become P on Si's site beside a vacancy of P. No barrier to that change was calculated, so a plain vacancy may persist, with other levels. Only the nearest neighbours are listed, so longer bonds may be left out."]}, "run_times": {"this_property": ["Our DFT code, r²SCAN single point (8 atoms, 75 k-points): 7 s on 4 vCPUs (AMD EPYC).", "Our DFT code, HSE06 single point with band energies (8 atoms, 75 k-points, bands at 3 k-points): 36 s on 16 vCPUs (AMD EPYC).", "Our DFT code, r²SCAN single point with band energies (8 atoms, 5×5×5 k-mesh, bands at 4 k-points): 8 s on 4 vCPUs (AMD EPYC).", "Our DFT code, r²SCAN DFPT Γ-point phonons, permittivity and Born charges with their ground state (8 atoms, 5×5×5 k-mesh, further k-points of its own for the field's response): 20 s on 16 vCPUs (AMD EPYC).", "pydefect, finite-size charge corrections, 83 runs: 2 to 4 s each on 4 vCPUs, summing to 3.4 min.", "Its runs, timed or not, include those on the perfect crystal, and the semilocal search for the defect's structures."]}}